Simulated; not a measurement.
{"subject": "A step of wet etching: the Si–Si bond of SiH₂–SiH₂ in the ring SiH₂(SiH₂)₃, attacked in water by F⁻, with 3 further water molecules", "context": "The cluster is a free molecule that stands for one site of amorphous silicon, with no lattice to hold it. The etchant is met in ammonium fluoride and buffered HF. Clusters and etchants are crossed systematically, so this needn't be a workable etch, and one step's rate isn't a film's etch rate.", "cluster_smiles": "[SiH2]1[SiH2][SiH2:2][SiH2:1]1", "etchant_smiles": "[F-:3]", "numbered_atoms": "1 is the centre, 2 leaves it, and 3 or an atom like it attacks. Protons on N, O, S and halogens are free to move, so the names are of the starting forms.", "total_charge": -1, "method": {"search": "A learned potential (OrbMol-v2), with a correction for the solvent that we fitted to DFT, searched at random for the complexes, intermediates and saddles, with protons passing directly or by way of the other molecules. It kept only paths on which the named etchant breaks the named bond, though a water may bind the centre too, and which leave the cluster's other bonds whole. So an attack by another of the molecules, on another bond or on a capping group may be faster. Most of that search ran on a quicker network that we taught to copy the potential, which then refined the lowest. All structures are closed shells, so no path by way of radicals, or of the solid's own electrons and holes, was searched.", "structures_and_vibrations": "B3LYP-D4 in PySCF, in a C-PCM continuum of water with SMD's radii (but at least 2 Å for metals), then converged the lowest candidates, followed each saddle downhill to both its ends by relaxations in short steps, and gave the vibrations, by differences of its forces. Its basis is def2-SVP on H to F, and def2-TZVP on heavier atoms without the main groups' f functions, with diffuse functions on N, chalcogens and halogens. Every structure, vibration and energy here is from DFT or beyond. ", "energies": "Final energies are single points by PySCF, in the def2-TZVPD basis with density fitting, in SMD's continuum of water at 25 °C, with SMD18's radii for Br and I and at least 2 Å for each metal. Elements past Kr have def2's scalar-relativistic core potentials, and there is no other relativity, no spin–orbit coupling and no counterpoise correction. The second continuum is C-PCM, with 1.2 times the van der Waals radii (1.32 Å for H, and at least 2.4 Å for metals) and no surface tensions. The values in a vacuum are on the same structures. There most ions with two or more negative charges don't bind their last electrons, which only the basis holds in. CCSD(T) is a composite estimate of its basis limit in a vacuum, with ωB97M-V's solvation energy added: Hartree–Fock in quadruple zeta, MP2's correlation extrapolated from triple and quadruple zeta (both by PySCF), and Psi4's DLPNO-CCSD(T) less its local MP2 in triple zeta, with its normal cut-offs, but for a tight one on pairs and looser ones on triples. The bases are jun-cc-pV(n+d)Z for H, B to F and Al to Cl, cc-pwCVnZ for the d block, and aug-cc-pwCVnZ less its highest diffuse shell for the heavier p block, with core potentials from Cu on. The d block's outer cores and the heavier p block's d shells are correlated, and other cores are frozen. On 14 small reactions of ours, the local approximation was 0.014 eV (0.6% of their mean size) from canonical CCSD(T) on average, and at most 0.04 eV (3%), and bound every complex a little too weakly.", "charges_and_bond_orders": "Charges, Wiberg's bond orders (both in intrinsic atomic orbitals) and frontier levels are ωB97M-V's in SMD. Atoms are numbered by their lines in that point's own structure, and angles are in degrees.", "free_energies": "A free energy adds to each method's energy the zero-point and thermal terms of a rigid rotor and harmonic oscillator, with Grimme's free-rotor entropy for soft modes, at 1 mol/L. Each state is the lowest arrangement that was found for it, with no symmetry number or entropy of conformers, so values are for one bond. Changes of conformer and of hydrogen bonds, the moves of protons away from an intermediate's centre or within the reactants' and products' complexes, and a metal's uptake of water are all taken to be fast.", "barriers_and_rates": "The barrier is the largest rise in free energy along the path, from the separate reactants, their complex, or any intermediate that is reached before that rise's top. B3LYP-D4, with estimated thermal terms, judges which minima off the path are so reached. But where such a minimum seemed deep enough to raise the barrier, and its way in lay within about 30 kJ/mol of that top, ωB97M-V at 25 °C settles it for all methods. Every method's barrier is along the path that is lowest by ωB97M-V, which needn't be its own lowest. Rates are Eyring's, with no tunnelling or recrossing. The continuum is that of pure water at 25 °C at every temperature, which is a rough stand-in for a hot or concentrated bath, and its own entropy is counted in the energy. Bringing molecules together costs a gas's entropy here, so a barrier from the separate reactants probably grows too fast with temperature, by roughly 15 kJ/mol in 100 K, and these rates give no reliable activation energy."}, "known_errors": "These calculations missed their check against measurements, in every method. On 31 measured rates of molecules in water, ωB97M-V's barriers are 13 kJ/mol (17%) off on average, which is over a hundredfold in rate. It orders 49 of 53 clearly different pairs of molecules' rates rightly, but its differences are about as far off as the measured ones are large. Against 19 etch rates of Si, Ge and their compounds, each taken as one site's barrier, it's 27 kJ/mol (30%) off, and orders only 16 of 21 clear pairs rightly, so it doesn't predict selectivities. Its 22 activation energies are 30 kJ/mol (51%) too low on average. No molecule tested an oxidation, fluoride's attack on Si, or any bond of Si or Ge but Si–O, and nothing tested HfO₂, ZrO₂, a low-k film or any III–V compound but AlN. For Si–Si and Si–H bonds, ωB97M-V's barriers are 4 kJ/mol (5%) off on average against five etch rates of silicon, in baths with no oxidant. In our own tests, three new searches in place of the one, with an earlier and less thorough way of following them up, moved 102 barriers by 4 kJ/mol (6%) on average, 13 of them by over 10, and by at most 26. Converging and vibrating the structures again in a triple-zeta basis on every atom moved 21 smaller cases' barriers by 1.2 kJ/mol (1.4%) on average, and by at most 4. The forces leave out the grid's response. Adding it, on a finer grid, moved 34 structures' free energies by 0.3 kJ/mol on average (0.4% of a typical barrier), and by at most 3.", "separate_reactants": {"about": "The zero of every level is the cluster alone at 1 mol/L, and the etchant together with its waters at 1 mol/L, each in the continuum.", "cluster": {"centre": "Si4", "centre's_charge": 0.22, "centre's_neighbours": [{"atoms": "Si4–Si3", "group": "SiH₂(Si), which leaves", "length_ang": 2.366, "bond_order": 1.0, "charge": 0.22}, {"atoms": "Si4–Si1", "group": "SiH₂(Si)", "length_ang": 2.366, "bond_order": 1.0, "charge": 0.22, "angle_from_the_leaving_atom": 88}, {"atoms": "Si4–H11", "group": "H", "length_ang": 1.489, "bond_order": 0.96, "charge": -0.11, "angle_from_the_leaving_atom": 110}, {"atoms": "Si4–H12", "group": "H", "length_ang": 1.487, "bond_order": 0.96, "charge": -0.1, "angle_from_the_leaving_atom": 119}], "highest_filled_eV": -9.151, "lowest_empty_eV": 0.766}, "etchant_with_its_waters": {"molecules": "F⁻ + 3 H₂O", "highest_filled_eV": -11.043, "imaginary_modes_counted_as_real_per_cm": ["44i"]}}, "mechanism": "associative: the centre takes a new group, and the bond breaks afterwards", "lowest_path_found": [{"point": "the reactants' complex", "molecules": "Si₄H₈ + F⁻ + 3 H₂O", "free_energy_at_25_C_kJ_per_mol": {"ωB97M-V": 22.0, "PBE0-D3(BJ)": 30.4, "r²SCAN-D4": 23.9, "LC-ωPBE-D3(BJ)": 26.4, "CCSD(T)": 27.5, "ωB97M-V in C-PCM": 27.8}, "energy_without_thermal_terms_by_ωB97M-V_kJ_per_mol": -38.6, "centre": "Si4", "centre's_charge": 0.23, "centre's_neighbours": [{"atoms": "Si4–Si3", "group": "SiH₂(Si), which leaves", "length_ang": 2.365, "bond_order": 0.99, "charge": 0.23}, {"atoms": "Si4–Si1", "group": "SiH₂(Si)", "length_ang": 2.365, "bond_order": 0.99, "charge": 0.23, "angle_from_the_leaving_atom": 90}, {"atoms": "Si4–H15", "group": "H", "length_ang": 1.496, "bond_order": 0.94, "charge": -0.14, "angle_from_the_leaving_atom": 112}, {"atoms": "Si4–H16", "group": "H", "length_ang": 1.486, "bond_order": 0.96, "charge": -0.12, "angle_from_the_leaving_atom": 118}], "imaginary_modes_counted_as_real_per_cm": ["18i"]}, {"point": "saddle 1", "what": "Between the two ends of its descents, Si4–F5 forms.", "unstable_mode_per_cm": "100i", "that_mode_mostly_changes": ["Si4–F5"], "free_energy_at_25_C_kJ_per_mol": {"ωB97M-V": 49.8, "PBE0-D3(BJ)": 52.8, "r²SCAN-D4": 48.0, "LC-ωPBE-D3(BJ)": 57.8, "CCSD(T)": 57.4, "ωB97M-V in C-PCM": 46.6}, "energy_without_thermal_terms_by_ωB97M-V_kJ_per_mol": -15.7, "centre": "Si4", "centre's_charge": 0.38, "centre's_neighbours": [{"atoms": "Si4–Si3", "group": "SiH₂(Si), which leaves", "length_ang": 2.361, "bond_order": 0.98, "charge": 0.19}, {"atoms": "Si4–Si1", "group": "SiH₂(Si)", "length_ang": 2.43, "bond_order": 0.89, "charge": 0.11, "angle_from_the_leaving_atom": 84}, {"atoms": "Si4–F5", "group": "F", "length_ang": 2.248, "bond_order": 0.14, "charge": -0.68, "hydrogen_bonds_accepted": 2, "angle_from_the_leaving_atom": 89}, {"atoms": "Si4–H15", "group": "H", "length_ang": 1.485, "bond_order": 0.94, "charge": -0.14, "angle_from_the_leaving_atom": 116}, {"atoms": "Si4–H16", "group": "H", "length_ang": 1.483, "bond_order": 0.94, "charge": -0.13, "angle_from_the_leaving_atom": 124}]}, {"point": "intermediate 1", "what": "an adduct", "molecules": "Si₄H₈F⁻ + 3 H₂O", "free_energy_at_25_C_kJ_per_mol": {"ωB97M-V": 36.9, "PBE0-D3(BJ)": 41.3, "r²SCAN-D4": 36.0, "LC-ωPBE-D3(BJ)": 50.2, "CCSD(T)": 43.5, "ωB97M-V in C-PCM": 32.7}, "energy_without_thermal_terms_by_ωB97M-V_kJ_per_mol": -26.7, "centre": "Si4", "centre's_charge": 0.51, "centre's_neighbours": [{"atoms": "Si4–Si3", "group": "SiH₂(Si), which leaves", "length_ang": 2.511, "bond_order": 0.79, "charge": 0.04}, {"atoms": "Si4–Si1", "group": "SiH₂(Si)", "length_ang": 2.371, "bond_order": 0.95, "charge": 0.15, "angle_from_the_leaving_atom": 81}, {"atoms": "Si4–F5", "group": "F", "length_ang": 1.904, "bond_order": 0.28, "charge": -0.65, "hydrogen_bonds_accepted": 2, "angle_from_the_leaving_atom": 174}, {"atoms": "Si4–H15", "group": "H", "length_ang": 1.489, "bond_order": 0.91, "charge": -0.16, "angle_from_the_leaving_atom": 99}, {"atoms": "Si4–H16", "group": "H", "length_ang": 1.491, "bond_order": 0.91, "charge": -0.17, "angle_from_the_leaving_atom": 92}]}, {"point": "saddle 2", "what": "Between the two ends of its descents, Si4–Si3 breaks.", "unstable_mode_per_cm": "107i", "that_mode_mostly_changes": ["Si3–Si4"], "free_energy_at_25_C_kJ_per_mol": {"ωB97M-V": 38.1, "PBE0-D3(BJ)": 43.6, "r²SCAN-D4": 40.9, "LC-ωPBE-D3(BJ)": 56.6, "CCSD(T)": 46.2, "ωB97M-V in C-PCM": 34.9}, "energy_without_thermal_terms_by_ωB97M-V_kJ_per_mol": -22.0, "centre": "Si4", "centre's_charge": 0.68, "centre's_neighbours": [{"atoms": "Si4–Si3", "group": "SiH₂(Si), which leaves", "length_ang": 2.851, "bond_order": 0.51, "charge": -0.17}, {"atoms": "Si4–Si1", "group": "SiH₂(Si)", "length_ang": 2.358, "bond_order": 0.96, "charge": 0.16, "angle_from_the_leaving_atom": 75}, {"atoms": "Si4–F5", "group": "F", "length_ang": 1.745, "bond_order": 0.41, "charge": -0.65, "hydrogen_bonds_accepted": 1, "angle_from_the_leaving_atom": 174}, {"atoms": "Si4–H15", "group": "H", "length_ang": 1.481, "bond_order": 0.91, "charge": -0.17, "angle_from_the_leaving_atom": 91}, {"atoms": "Si4–H16", "group": "H", "length_ang": 1.485, "bond_order": 0.91, "charge": -0.16, "angle_from_the_leaving_atom": 83}]}, {"point": "intermediate 2", "what": "an intermediate with the bond broken and a new group on the centre", "molecules": "Si₄H₈F⁻ + 3 H₂O", "free_energy_at_25_C_kJ_per_mol": {"ωB97M-V": 28.3, "PBE0-D3(BJ)": 39.0, "r²SCAN-D4": 33.3, "LC-ωPBE-D3(BJ)": 50.3, "CCSD(T)": 39.7, "ωB97M-V in C-PCM": 19.6}, "energy_without_thermal_terms_by_ωB97M-V_kJ_per_mol": -38.3, "centre": "Si4", "centre's_charge": 0.89, "centre's_neighbours": [{"atoms": "Si4–Si3", "group": "SiH₂(Si), which leaves", "length_ang": 4.387, "bond_order": 0, "charge": -0.37}, {"atoms": "Si4–Si1", "group": "SiH₂(Si)", "length_ang": 2.349, "bond_order": 0.97, "charge": 0.15, "angle_from_the_leaving_atom": 61}, {"atoms": "Si4–F5", "group": "F", "length_ang": 1.681, "bond_order": 0.53, "charge": -0.64, "hydrogen_bonds_accepted": 0, "angle_from_the_leaving_atom": 132}, {"atoms": "Si4–H15", "group": "H", "length_ang": 1.479, "bond_order": 0.92, "charge": -0.17, "angle_from_the_leaving_atom": 60}, {"atoms": "Si4–H16", "group": "H", "length_ang": 1.481, "bond_order": 0.92, "charge": -0.17, "angle_from_the_leaving_atom": 128}]}, {"point": "held point 1", "what": "No lower saddle was found for this part, in which Si4–O8 forms. In its place this is the structure relaxed with Si4–O8 held apart, from which DFT falls to the bonded side when it's let go.", "force_left_on_that_bond_eV_per_ang": 0.08, "free_energy_at_25_C_kJ_per_mol": {"ωB97M-V": 34.6, "PBE0-D3(BJ)": 47.0, "r²SCAN-D4": 42.0, "LC-ωPBE-D3(BJ)": 59.6, "CCSD(T)": 42.8, "ωB97M-V in C-PCM": 29.6}, "energy_without_thermal_terms_by_ωB97M-V_kJ_per_mol": -24.8, "centre": "Si4", "centre's_charge": 0.9, "centre's_neighbours": [{"atoms": "Si4–Si3", "group": "SiH₂(Si), which leaves", "length_ang": 4.695, "bond_order": 0, "charge": -0.35}, {"atoms": "Si4–Si1", "group": "SiH₂(Si)", "length_ang": 2.353, "bond_order": 0.97, "charge": 0.15, "angle_from_the_leaving_atom": 55}, {"atoms": "Si4–F5", "group": "F", "length_ang": 1.651, "bond_order": 0.58, "charge": -0.61, "hydrogen_bonds_accepted": 0, "angle_from_the_leaving_atom": 137}, {"atoms": "Si4–O8", "group": "OH₂", "length_ang": 3.367, "bond_order": 0.04, "charge": -0.84, "hydrogen_bonds_accepted": 0, "angle_from_the_leaving_atom": 47}, {"atoms": "Si4–H15", "group": "H", "length_ang": 1.483, "bond_order": 0.92, "charge": -0.17, "angle_from_the_leaving_atom": 63}, {"atoms": "Si4–H16", "group": "H", "length_ang": 1.484, "bond_order": 0.92, "charge": -0.16, "angle_from_the_leaving_atom": 118}], "other_imaginary_modes_counted_as_real_per_cm": ["16i"]}, {"point": "intermediate 3", "what": "an intermediate with the bond broken and a new group on the centre", "molecules": "Si₄H₁₀OF⁻ + 2 H₂O", "free_energy_at_25_C_kJ_per_mol": {"ωB97M-V": 30.2, "PBE0-D3(BJ)": 41.5, "r²SCAN-D4": 34.8, "LC-ωPBE-D3(BJ)": 52.7, "CCSD(T)": 42.5, "ωB97M-V in C-PCM": 20.6}, "energy_without_thermal_terms_by_ωB97M-V_kJ_per_mol": -35.4, "centre": "Si4", "centre's_charge": 0.9, "centre's_neighbours": [{"atoms": "Si4–Si3", "group": "SiH₂(Si), which leaves", "length_ang": 5.301, "bond_order": 0, "charge": -0.37}, {"atoms": "Si4–Si1", "group": "SiH₂(Si)", "length_ang": 2.347, "bond_order": 0.97, "charge": 0.15, "angle_from_the_leaving_atom": 41}, {"atoms": "Si4–F5", "group": "F", "length_ang": 1.693, "bond_order": 0.51, "charge": -0.65, "hydrogen_bonds_accepted": 0, "angle_from_the_leaving_atom": 132}, {"atoms": "Si4–O7", "group": "OH₂", "length_ang": 2.342, "bond_order": 0.2, "charge": -0.77, "hydrogen_bonds_accepted": 0, "angle_from_the_leaving_atom": 52}, {"atoms": "Si4–H15", "group": "H", "length_ang": 1.48, "bond_order": 0.92, "charge": -0.17, "angle_from_the_leaving_atom": 122}, {"atoms": "Si4–H16", "group": "H", "length_ang": 1.479, "bond_order": 0.92, "charge": -0.18, "angle_from_the_leaving_atom": 85}]}, {"point": "saddle 3", "what": "Between the two ends of its descents, H22 moves from O8 to Si3.", "unstable_mode_per_cm": "1069i", "that_mode_mostly_changes": ["O8–H22", "Si3–H22"], "free_energy_at_25_C_kJ_per_mol": {"ωB97M-V": 48.7, "PBE0-D3(BJ)": 54.5, "r²SCAN-D4": 42.9, "LC-ωPBE-D3(BJ)": 62.7, "CCSD(T)": 60.3, "ωB97M-V in C-PCM": 43.3}, "energy_without_thermal_terms_by_ωB97M-V_kJ_per_mol": -5.8, "centre": "Si4", "centre's_charge": 0.89, "centre's_neighbours": [{"atoms": "Si4–Si3", "group": "SiH₂(Si), which leaves", "length_ang": 4.146, "bond_order": 0, "charge": -0.13}, {"atoms": "Si4–Si1", "group": "SiH₂(Si)", "length_ang": 2.361, "bond_order": 0.95, "charge": 0.13, "angle_from_the_leaving_atom": 61}, {"atoms": "Si4–F5", "group": "F", "length_ang": 1.784, "bond_order": 0.41, "charge": -0.65, "hydrogen_bonds_accepted": 1, "angle_from_the_leaving_atom": 139}, {"atoms": "Si4–O8", "group": "OH₂", "length_ang": 1.971, "bond_order": 0.39, "charge": -0.79, "hydrogen_bonds_accepted": 0, "angle_from_the_leaving_atom": 44}, {"atoms": "Si4–H15", "group": "H", "length_ang": 1.483, "bond_order": 0.91, "charge": -0.19, "angle_from_the_leaving_atom": 75}, {"atoms": "Si4–H16", "group": "H", "length_ang": 1.484, "bond_order": 0.91, "charge": -0.18, "angle_from_the_leaving_atom": 129}], "other_changing_bonds": [{"atoms": "Si3–H22", "length_ang": 1.862, "bond_order": 0.52}, {"atoms": "O8–H22", "length_ang": 1.222, "bond_order": 0.41}], "other_imaginary_modes_counted_as_real_per_cm": ["47i"]}, {"point": "the products' complex", "molecules": "Si₄H₁₀OF⁻ + 2 H₂O", "free_energy_at_25_C_kJ_per_mol": {"ωB97M-V": -78.4, "PBE0-D3(BJ)": -53.5, "r²SCAN-D4": -68.8, "LC-ωPBE-D3(BJ)": -66.7, "CCSD(T)": -68.3, "ωB97M-V in C-PCM": -84.9}, "energy_without_thermal_terms_by_ωB97M-V_kJ_per_mol": -137.1, "centre": "Si4", "centre's_charge": 0.94, "centre's_neighbours": [{"atoms": "Si4–Si3", "group": "SiH₃(Si), which leaves", "length_ang": 4.359, "bond_order": 0, "charge": 0.39}, {"atoms": "Si4–Si1", "group": "SiH₂(Si)", "length_ang": 2.359, "bond_order": 0.93, "charge": 0.14}, {"atoms": "Si4–F5", "group": "F", "length_ang": 1.795, "bond_order": 0.4, "charge": -0.69, "hydrogen_bonds_accepted": 0}, {"atoms": "Si4–O6", "group": "OH", "length_ang": 1.845, "bond_order": 0.48, "charge": -0.87, "hydrogen_bonds_accepted": 2}, {"atoms": "Si4–H15", "group": "H", "length_ang": 1.489, "bond_order": 0.89, "charge": -0.2}, {"atoms": "Si4–H16", "group": "H", "length_ang": 1.493, "bond_order": 0.89, "charge": -0.2}], "imaginary_modes_counted_as_real_per_cm": ["40i"]}], "barrier": {"at_25_C_kJ_per_mol": {"ωB97M-V": 49.8, "PBE0-D3(BJ)": 54.5, "r²SCAN-D4": 48.0, "LC-ωPBE-D3(BJ)": 62.7, "CCSD(T)": 60.3, "ωB97M-V in C-PCM": 46.6}, "range_over_the_methods_kJ_per_mol": 16.1, "that_range_as_percent_of_ωB97M-V's_barrier": 32, "by_ωB97M-V_it_runs": "from the separate reactants to saddle 1", "its_parts_by_ωB97M-V_kJ_per_mol": {"energy_in_a_vacuum": -83.7, "the_continuum": 67.9, "zero_point_energy": 9.9, "thermal_enthalpy": -2.0, "minus_T_times_entropy": 57.6}, "the_same_rise_by_the_structures'_B3LYP-D4_kJ_per_mol": 61.9}, "rates": [{"celsius": 25, "barrier_by_ωB97M-V_kJ_per_mol": 49.8, "log10_of_the_rate_per_second_with_1_mol_per_L_of_etchant": {"ωB97M-V": 4.1, "PBE0-D3(BJ)": 3.2, "r²SCAN-D4": 4.4, "LC-ωPBE-D3(BJ)": 1.8, "CCSD(T)": 2.2, "ωB97M-V in C-PCM": 4.6}, "log10_of_the_dilute_rate_constant_from_the_separate_reactants_by_ωB97M-V_L_per_mol_s": 4.1}, {"celsius": 80, "barrier_by_ωB97M-V_kJ_per_mol": 60.2, "log10_of_the_rate_per_second_with_1_mol_per_L_of_etchant": {"ωB97M-V": 4.0, "PBE0-D3(BJ)": 3.2, "r²SCAN-D4": 4.2, "LC-ωPBE-D3(BJ)": 2.0, "CCSD(T)": 2.4, "ωB97M-V in C-PCM": 4.4}}], "another_path": {"mechanism": "associative: the centre takes a new group, and the bond breaks afterwards", "points": ["the reactants' complex", "saddle 1", "intermediate 1", "saddle 2", "intermediate 2", {"point": "saddle 4", "what": "Between the two ends of its descents, Si4–O8 forms, H21 moves from O6 to Si3 and H22 moves from O8 to O6.", "unstable_mode_per_cm": "1452i", "that_mode_mostly_changes": ["O6–H21", "Si3–H21"], "free_energy_at_25_C_kJ_per_mol": {"ωB97M-V": 55.3, "PBE0-D3(BJ)": 59.6, "r²SCAN-D4": 45.4, "LC-ωPBE-D3(BJ)": 67.9, "CCSD(T)": 69.2, "ωB97M-V in C-PCM": 46.2}, "energy_without_thermal_terms_by_ωB97M-V_kJ_per_mol": 4.0, "centre": "Si4", "centre's_charge": 0.89, "centre's_neighbours": [{"atoms": "Si4–Si3", "group": "SiH₂(Si), which leaves", "length_ang": 4.197, "bond_order": 0, "charge": -0.05}, {"atoms": "Si4–Si1", "group": "SiH₂(Si)", "length_ang": 2.348, "bond_order": 0.97, "charge": 0.16, "angle_from_the_leaving_atom": 64}, {"atoms": "Si4–F5", "group": "F", "length_ang": 1.706, "bond_order": 0.49, "charge": -0.66, "hydrogen_bonds_accepted": 0, "angle_from_the_leaving_atom": 102}, {"atoms": "Si4–O8", "group": "OH₂", "length_ang": 2.224, "bond_order": 0.25, "charge": -0.76, "hydrogen_bonds_accepted": 0, "angle_from_the_leaving_atom": 79}, {"atoms": "Si4–H15", "group": "H", "length_ang": 1.479, "bond_order": 0.91, "charge": -0.18, "angle_from_the_leaving_atom": 55}, {"atoms": "Si4–H16", "group": "H", "length_ang": 1.481, "bond_order": 0.92, "charge": -0.17, "angle_from_the_leaving_atom": 159}], "other_changing_bonds": [{"atoms": "Si3–H21", "length_ang": 1.79, "bond_order": 0.61}, {"atoms": "O6–H21", "length_ang": 1.307, "bond_order": 0.34}, {"atoms": "O6–H22", "length_ang": 1.551, "bond_order": 0.19}, {"atoms": "O8–H22", "length_ang": 1.026, "bond_order": 0.66}]}, "the products' complex"], "barrier_at_25_C_kJ_per_mol": {"ωB97M-V": 55.3, "PBE0-D3(BJ)": 59.6, "r²SCAN-D4": 48.0, "LC-ωPBE-D3(BJ)": 67.9, "CCSD(T)": 69.2, "ωB97M-V in C-PCM": 46.6}}, "net_reaction": {"about": "That bond's reaction with the neutral reagent, between separate molecules in the continuum with no explicit water, each at 1 mol/L but for water, which is pure. Against eight measured equilibria, ωB97M-V's net reactions are 28 kJ/mol (109%) too favourable for the four in which HF replaces a borate's OH, and 6 (47%) off on average for the rest. Against the NBS tables (Wagman et al., J. Phys. Chem. Ref. Data 11, Suppl. 2, 1982), ωB97M-V in SMD hydrates a lone HF 14 kJ/mol (43%) too weakly, and a water 4 kJ/mol (16%) too strongly, which by itself makes the side with HF too high.", "smiles": "F + [SiH2]1[SiH2][SiH2][SiH2]1 >> F[SiH2][SiH2][SiH2][SiH3]", "free_energy_at_25_C_kJ_per_mol": {"ωB97M-V": -128.6, "PBE0-D3(BJ)": -109.4, "r²SCAN-D4": -124.6, "LC-ωPBE-D3(BJ)": -121.5, "CCSD(T)": -122.6, "ωB97M-V in C-PCM": -129.6}, "energy_without_thermal_terms_by_ωB97M-V_kJ_per_mol": -157.4}, "starts_in_the_search": 9711, "series": ["SiH₂ in a ring of SiH₂, in which what changes is the ring's size", "SiH₂–SiH₂ in the ring SiH₂(SiH₂)₃ with each etchant"], "structures_ang": {"the separate cluster": ["Si 0.739 1.471 -0.174", "Si 0.444 -0.444 -1.532", "Si -1.126 -1.212 0.062", "Si -0.057 0.184 1.644", "H -0.252 2.521 -0.538", "H 2.087 2.092 -0.084", "H 0.014 -0.269 -2.944", "H 1.668 -1.291 -1.502", "H -1.225 -2.670 0.334", "H -2.483 -0.688 -0.255", "H 1.068 -0.540 2.298", "H -0.877 0.846 2.693"], "the reactants' complex": ["Si 1.138 1.832 -0.422", "Si -0.986 1.516 -1.413", "Si -0.318 -0.623 -2.167", "Si 1.806 -0.309 -1.174", "F -0.325 -0.349 0.809", "O -1.127 -2.821 1.068", "O -1.967 0.934 2.384", "O 1.435 -0.637 2.740", "H 1.187 2.109 1.036", "H 1.907 2.927 -1.089", "H -2.176 1.582 -0.524", "H -1.242 2.464 -2.540", "H -1.123 -1.786 -1.710", "H -0.249 -0.709 -3.657", "H 2.896 -0.235 -2.195", "H 2.245 -1.299 -0.158", "H -1.411 -3.113 0.190", "H -0.829 -1.882 0.934", "H -1.355 0.462 1.757", "H -2.525 1.480 1.812", "H 0.796 -0.523 1.988", "H 2.224 -1.020 2.330"], "saddle 1": ["Si -2.293 -0.480 2.524", "Si -2.471 1.534 1.304", "Si -0.270 1.090 0.590", "Si -0.607 -1.220 0.940", "F 0.940 -1.631 -0.638", "O 3.214 -0.414 -0.364", "O 2.683 0.823 -2.852", "O 0.293 -0.680 -2.964", "H -3.571 -1.221 2.756", "H -1.757 -0.140 3.879", "H -3.418 1.400 0.160", "H -2.751 2.831 1.981", "H 0.676 1.590 1.632", "H 0.219 1.578 -0.728", "H -1.475 -1.905 -0.051", "H 0.318 -2.097 1.698", "H 2.338 -0.892 -0.407", "H 3.148 0.169 0.407", "H 2.963 0.482 -1.974", "H 1.823 0.369 -2.997", "H 0.487 -1.061 -2.061", "H -0.489 -0.123 -2.836"], "intermediate 1": ["Si 0.214 -0.136 -1.332", "Si 1.303 -2.094 -2.034", "Si -0.692 -3.165 -1.370", "Si -1.056 -1.314 0.287", "F -1.153 0.177 1.468", "O 1.159 1.204 2.355", "O -1.766 2.668 0.491", "O 0.829 3.632 1.099", "H -0.714 0.266 -2.434", "H 0.971 1.090 -0.944", "H 1.827 -2.142 -3.429", "H 2.442 -2.403 -1.119", "H -1.566 -3.194 -2.592", "H -0.512 -4.611 -1.009", "H -2.542 -1.366 0.364", "H -0.285 -2.038 1.338", "H 0.327 0.771 2.050", "H 1.872 0.677 1.963", "H -0.904 3.106 0.661", "H -1.625 1.757 0.824", "H 0.838 4.321 1.779", "H 1.032 2.793 1.583"], "saddle 2": ["Si -1.071 -1.181 0.778", "Si 0.531 -2.565 1.776", "Si 2.138 -1.229 0.674", "Si 0.073 -0.913 -1.267", "F -1.286 -0.819 -2.357", "O 1.451 2.379 0.298", "O -1.291 2.773 0.052", "O -2.463 1.737 -2.269", "H -1.043 0.131 1.491", "H -2.511 -1.565 0.659", "H 0.420 -2.747 3.255", "H 0.416 -3.926 1.168", "H 3.460 -1.961 0.618", "H 2.427 -0.173 1.724", "H 0.681 0.358 -1.725", "H 0.666 -2.146 -1.843", "H 1.868 2.609 -0.548", "H 1.666 1.435 0.420", "H -1.678 2.269 0.784", "H -0.321 2.608 0.129", "H -2.029 2.094 -1.461", "H -2.104 0.833 -2.356"], "intermediate 2": ["Si 1.737 -0.770 0.394", "Si 1.427 1.464 1.078", "Si -0.479 2.365 0.006", "Si 1.542 -1.012 -1.934", "F 3.137 -1.237 -2.416", "O -2.148 -2.132 0.459", "O -2.880 0.353 1.345", "O -0.853 -0.658 -1.483", "H 3.075 -1.305 0.794", "H 0.727 -1.653 1.045", "H 2.766 2.119 0.901", "H 1.250 1.391 2.565", "H 0.201 2.688 -1.318", "H -0.458 3.763 0.603", "H 1.207 0.196 -2.718", "H 0.926 -2.253 -2.457", "H -2.425 -1.282 0.884", "H -1.451 -2.482 1.036", "H -2.743 0.543 2.286", "H -2.238 0.953 0.874", "H -1.276 -1.278 -0.839", "H -1.044 0.228 -1.105"], "held point 1": ["Si 1.746 -0.550 0.052", "Si 1.499 1.772 -0.229", "Si -0.792 2.269 -0.589", "Si 1.405 -1.629 -2.011", "F 2.894 -2.044 -2.593", "O -1.182 0.429 2.734", "O -2.145 -1.728 1.291", "O -1.817 -0.893 -1.370", "H 3.105 -0.978 0.501", "H 0.780 -1.113 1.035", "H 2.324 2.046 -1.452", "H 2.271 2.421 0.884", "H -0.613 3.767 -0.822", "H -1.136 2.394 0.900", "H 0.826 -0.762 -3.064", "H 0.653 -2.907 -1.951", "H -1.932 -1.188 -0.438", "H -0.262 0.240 2.975", "H -1.818 -0.969 1.831", "H -3.084 -1.808 1.516", "H -1.118 1.164 2.092", "H -1.605 0.068 -1.294"], "intermediate 3": ["Si -0.802 0.511 1.729", "Si -2.160 0.041 -0.145", "Si -1.240 1.086 -2.055", "Si 0.616 -1.263 2.319", "F -0.145 -1.822 3.724", "O 0.786 -1.618 -2.025", "O 1.801 -0.717 0.374", "O 1.929 1.718 -0.947", "H 0.029 1.724 1.471", "H -1.632 0.838 2.929", "H -3.564 0.361 0.282", "H -2.161 -1.453 -0.269", "H -1.562 2.514 -1.640", "H -2.379 0.883 -3.042", "H 1.946 -0.948 2.888", "H 0.553 -2.513 1.531", "H 1.689 2.504 -0.432", "H 1.496 -1.661 -2.686", "H 1.909 0.218 0.082", "H 1.443 -1.158 -0.434", "H 0.340 -0.749 -2.195", "H 1.111 1.504 -1.461"], "saddle 3": ["Si -0.417 -0.723 1.215", "Si -0.361 1.622 1.045", "Si -2.405 2.076 -0.049", "Si -0.658 -1.568 -0.975", "F 0.960 -2.318 -1.002", "O 3.290 -1.423 -0.004", "O 3.443 1.226 -0.792", "O -2.460 -0.783 -1.129", "H 0.750 -1.321 1.929", "H -1.631 -1.083 2.010", "H 0.803 1.958 0.165", "H -0.054 2.257 2.365", "H -2.243 3.431 -0.693", "H -3.336 2.376 1.101", "H -0.306 -0.682 -2.111", "H -1.299 -2.880 -1.242", "H -3.136 -1.228 -0.591", "H 2.437 -1.770 -0.352", "H 2.606 1.623 -0.505", "H 3.380 0.287 -0.495", "H 3.202 -1.479 0.960", "H -2.565 0.401 -0.848"], "the products' complex": ["Si -0.420 1.376 -1.184", "Si -2.408 0.204 -0.756", "Si -3.111 0.565 1.455", "Si 1.134 0.823 0.503", "F 0.223 1.918 1.593", "O 2.031 -0.388 -0.561", "O 3.937 -1.804 0.730", "O 0.641 -2.613 -1.235", "H 0.023 1.043 -2.573", "H -0.783 2.824 -1.187", "H -3.518 0.583 -1.678", "H -2.187 -1.262 -0.929", "H -3.178 2.019 1.757", "H -4.465 -0.010 1.690", "H 0.856 -0.305 1.433", "H 2.360 1.652 0.701", "H -2.173 -0.073 2.415", "H 2.423 0.000 -1.359", "H 3.253 -1.259 0.256", "H 4.526 -1.154 1.140", "H -0.294 -2.360 -1.211", "H 1.132 -1.781 -1.000"], "saddle 4": ["Si 0.830 -0.130 1.688", "Si 0.051 2.033 1.173", "Si -0.513 2.080 -1.121", "Si 2.254 -0.879 -0.022", "F 3.610 0.046 0.443", "O -1.473 -0.808 -1.608", "O -3.104 -0.874 0.527", "O 0.589 -2.127 -0.807", "H 1.588 -0.146 2.976", "H -0.333 -1.046 1.867", "H 1.100 3.003 1.621", "H -1.138 2.299 2.040", "H 0.791 2.470 -1.774", "H -1.348 3.328 -1.285", "H 2.105 -0.311 -1.379", "H 2.890 -2.213 0.070", "H 0.250 -2.777 -0.172", "H -1.776 -0.963 -2.517", "H -2.537 -0.873 -0.293", "H -2.468 -0.943 1.255", "H -1.134 0.453 -1.532", "H -0.235 -1.622 -1.152"]}, "run_times": ["search by a learned potential (OrbMol-v2) plus a model of solvation, 4 runs (10 to 22 atoms): 14 to 910 s each on 16 vCPUs (AMD EPYC, Intel Xeon).", "convergence of saddles, with the descents to their ends, by B3LYP-D4 in C-PCM water, in PySCF, 5 runs (22 atoms): 384 to 492 s each on 8 vCPUs (AMD EPYC, Intel Xeon).", "relaxation of the lowest candidates by B3LYP-D4 in C-PCM water, in PySCF, 6 runs (22 atoms): 35 to 381 s each on 8 vCPUs (AMD EPYC, Intel Xeon).", "vibrations by B3LYP-D4 in C-PCM water, in PySCF, 11 runs (14 to 22 atoms): 155 to 540 s each on 16 vCPUs (AMD EPYC, Intel Xeon).", "relaxation of the lowest candidates by B3LYP-D4 in C-PCM water, in PySCF, 4 runs (2 to 14 atoms): 12 to 149 s each on 4 vCPUs (AMD EPYC, Intel Xeon).", "vibrations by B3LYP-D4 in C-PCM water, in PySCF, 3 runs (2 to 12 atoms): 7 to 185 s each on 4 vCPUs (AMD EPYC, Intel Xeon).", "search by a learned potential (OrbMol-v2) plus a model of solvation (2 atoms): 11 s on 4 vCPUs (AMD EPYC).", "def2-TZVPD single points in PySCF, in four functionals in SMD water, and in ωB97M-V also in C-PCM and a vacuum, 14 runs (2 to 22 atoms): 11 to 580 s each on 4 vCPUs (AMD EPYC, Intel Xeon)."]}